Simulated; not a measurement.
{"property": "hyperfine couplings of a paramagnetic defect, as ESR and ENDOR would see them", "host": "hafnon, HfSiO₄", "formula": "HfSiO4", "defect": "La on a site of Hf next to Si on a site of Hf", "symbol": "La_Hf–Si_Hf", "charge": 0, "spin_S": "1/2", "method": "Every coupling is calculated by DFT, and not measured, in the plane-wave PAW program VASP 6.6.1 (a patched build), with the tensors as in Szász, Hornos, Marsman and Gali (Phys. Rev. B 88, 075202). Each is under its method's name: the screened hybrid HSE06; DD-PBE0, an unscreened hybrid with a share of 1/ε∞ = 0.269 of exact exchange (with ε∞ from r²SCAN in our DFT code); the meta-GGA r²SCAN; or the GGA PBEsol. With less exact exchange a trapped carrier tends to spread further. The cell has 180 sites, on r²SCAN's lattice from our DFT code, with the Γ point alone, a cutoff of 400 eV and the PAW files Hf_sv, La_GW, O and Si_GW. The starting structure and the spin came from an earlier search over sites, shapes and spins, in r²SCAN and HSE06 in our DFT code. HSE06 relaxed it at that spin, aiming at forces under 0.05 eV/Å. Each method was then made self-consistent at that one structure and spin, from HSE06's orbitals. The contact term includes VASP's perturbative term for the core's polarisation at O, which VASP finds with a GGA's potential in every method. It leaves out the frozen core's polarisation at Hf, La and Si. No quadrupole coupling is given for La and Hf, as the field gradient there depends too much on the PAW file or on spin–orbit coupling. The calculation is scalar-relativistic, with no spin–orbit coupling, and so has no g shift and no orbital term. It has no vibrations either. Nuclear spins, moments and abundances are from EasySpin's table, after Stone (IAEA INDC(NDS)-0658 and 0650).", "lab_check": "For nuclei other than transition-metal guests' own, the method passed its check against 73 measured couplings of 45 centres: HSE06's median error in a coupling's size was 7%, with 65 within 30%. DD-PBE0's was 7%, r²SCAN's 10% and PBEsol's 19%. HSE06's median error in 16 measured quadrupole couplings' sizes was 8%, and 58 of 71 centres had the point group of their source's model. Signs weren't checked, and many of the measured values were read from abstracts or from others' tables. Another 8 measured centres have no finished calculation.", "known_error": "In tests in HSE06 on a few centres, the largest coupling of the atom with the most spin changed by up to 7% in a cell twice as large (5 centres, in SiC, AlN, Si₃N₄ and HfO₂), by up to 3% with a higher cutoff and finer grids (9 centres), and by under 1% when relaxed further (10). In the first two of those tests, weaker couplings changed by up to 11% and 6%. All of those were at the Γ point. For five more centres in smaller cells of InGaZnO₄, In₂O₃ and ZnO, three of them at a mean-value point, the higher cutoff and finer grids changed none by over 4%. In narrower gaps the spin reaches further, and the errors are larger: for Se⁺ in Si, in PBEsol, 512 sites on a mesh changed the nearest Si's coupling by about 20%, and a weaker one by over a factor of two. Each PAW file was tested on a few small radicals or free ions, against all-electron X2C in PySCF in the same functional, with the coupling's operator by our own code. Each isotope below has VASP's error in a for the worst test with s-like spin, and for the worst with pure p or d spin, whose a comes from polarisation alone, where there was such a test. Those errors are percentages of the all-electron HSE06 value, and a positive one lies on the side away from zero. With p or d spin, much of r²SCAN's and PBEsol's difference from HSE06 in a is this error in the core's treatment, so b and the atoms' spins compare the functionals more fairly. The field gradients weren't tested in that way. Quadrupole couplings of B, Zn, Ga, Ge and In may be somewhat off. Searching 61 defects again, with three times the random moves, found a lower state at 7 of their 183 stable charges (4%).", "definitions": "Couplings are for H = S·A·I, with the state's whole spin S, and include the sign of the isotope's magnetic moment. The isotropic part a is the contact term. The axial part b is half of the dipolar principal value of largest size, so an axial tensor has a + 2b along its axis and a − b across it. At g = 2, 28.0 MHz splits a line by 1 mT. Vzz is the electric field gradient's principal value of largest size, and η is |Vxx − Vyy|/|Vzz|. In the methods other than HSE06, b and Vzz are from the principal values whose axes lie nearest to HSE06's. An atom's spin is the net spin, in electrons, of all the space that is nearer to it than to any other atom, so a vacancy's is shared among its neighbours. The parts by angular momentum are those within its PAW sphere, which misses much of a diffuse orbital and can take in some of a neighbour's. Places are in Å from the defect's middle. They and the axes are in the Cartesian frame of the primitive cell below. A small v is a vacancy.", "notes": ["The search met a lower state, at this charge or another, in which the host had rearranged further or another defect had formed. That state wasn't taken as a start."], "structure_in_HSE06": {"in_words": "One Si lies 0.79 Å from an 8-fold site of Hf, with 5 O at 1.72 to 1.79 Å and 1 Si at 2.51 Å. One La lies on an 8-fold site of Hf, with 8 O at 2.29 to 2.56 Å. Those two atoms are 3.77 Å apart.", "atoms_as_element_x_y_z_spin": ["Si 0.00 -1.84 -0.42 0.00", "La 0.00 1.84 0.42 0.01", "O 0.00 -2.79 1.02 0.00", "O -0.01 -3.28 -1.38 0.00", "O -1.74 -1.53 -0.58 0.00", "O 1.75 -1.55 -0.58 0.00", "O 0.01 -0.52 0.78 0.00", "O 2.26 1.94 0.05 0.00", "O -2.27 1.90 0.05 0.00", "O -0.03 4.14 0.80 0.00", "O 1.27 1.89 2.51 0.00", "O -0.02 3.15 -1.64 0.03", "O -1.29 1.90 2.51 0.00", "Si 0.00 -1.50 2.07 0.00", "O 0.12 0.56 -1.79 0.69", "O 1.23 -1.18 -3.09 0.23"]}, "spin_on_all_atoms_by_element": {"HSE06": {"Hf": 0.0, "La": 0.01, "O": 1.0, "Si": -0.01}, "DD-PBE0": {"Hf": 0.0, "La": 0.01, "O": 1.0, "Si": -0.01}, "r²SCAN": {"Hf": 0.0, "La": 0.01, "O": 1.0, "Si": -0.01}, "PBEsol": {"Hf": 0.0, "La": 0.01, "O": 1.0, "Si": -0.01}}, "isotopes": {"¹³⁹La": {"I": "7/2", "γ/2π_MHz/T": 6.061, "Q_barn": 0.2, "natural_abundance_percent": 99.91, "tests_on_radicals": {"with pure d spin": "none", "with s-like spin": {"all_electron_a_in_HSE06_MHz": 2920, "VASP's_error_percent": {"HSE06": -8, "r²SCAN": -11, "PBEsol": -17}}, "VASP's_error_in_b_in_HSE06_percent": -2}}, "²⁹Si": {"I": "1/2", "γ/2π_MHz/T": -8.465, "natural_abundance_percent": 4.6832, "tests_on_radicals": {"with s-like spin": {"all_electron_a_in_HSE06_MHz": -416, "VASP's_error_percent": {"HSE06": 1, "r²SCAN": -5, "PBEsol": 2}}, "with pure p spin": {"all_electron_a_in_HSE06_MHz": -145, "VASP's_error_percent": {"HSE06": 3, "r²SCAN": -15, "PBEsol": 8}}, "VASP's_error_in_b_in_HSE06_percent": -1}}, "¹⁷O": {"I": "5/2", "γ/2π_MHz/T": -5.774, "Q_barn": -0.0256, "natural_abundance_percent": 0.038, "tests_on_radicals": {"with s-like spin": {"all_electron_a_in_HSE06_MHz": -275, "VASP's_error_percent": {"HSE06": 3, "r²SCAN": 15, "PBEsol": 6}}, "with pure p spin": {"all_electron_a_in_HSE06_MHz": -58.8, "VASP's_error_percent": {"HSE06": 5, "r²SCAN": 69, "PBEsol": 19}}, "VASP's_error_in_b_in_HSE06_percent": 2}}, "¹⁷⁷Hf": {"I": "7/2", "γ/2π_MHz/T": 1.728, "Q_barn": 3.37, "natural_abundance_percent": 18.6, "tests_on_radicals": {"with pure d spin": "none", "with s-like spin": {"all_electron_a_in_HSE06_MHz": 511, "VASP's_error_percent": {"HSE06": 10, "r²SCAN": 10, "PBEsol": 12}}, "VASP's_error_in_b_in_HSE06_percent": -7}}}, "about_the_shells": "No symmetry was imposed on the runs. The approximate point group has those of the crystal's operations that keep the nearby atoms within 0.07 Å (0.2 Å in a flexible network, if its bonds match), and the main spins and their couplings within 15%, in HSE06 or on a mesh if one was run. Spins and tensors are averaged over it, since the supercell and its k-point often have less symmetry than the defect. Where they split like nuclei by more than that, the group found is too low. A shell is the nuclei of one element that lie about as far from the defect's middle and whose principal values match within about 5% of the largest, by symmetry or by chance. Its values are their mean, and its place, neighbours and axis are those of one of them. Only the defect's own atoms, those with the most spin and the most strongly coupled are given, and none that lies nearly as close to the defect's image in the next cell. The values are for one frozen structure, whose spin can be gathered on fewer atoms than ESR finds. A real centre that hops or tunnels between like distortions shows their average, and one on another of the host's sites may differ.", "approximate_point_group": "C1", "shells": [{"nucleus": "¹³⁹La", "count": 1, "role": "the defect's own", "place_Å": "0.00 1.84 0.42", "from_the_nearest_atom_with_the_most_spin_Å": 2.56, "neighbours": "8 O at 2.29 to 2.56 Å", "spin_on_each_atom": {"HSE06": 0.011, "DD-PBE0": 0.011, "r²SCAN": 0.011, "PBEsol": 0.012}, "spin_in_its_sphere_in_HSE06": {"s": 0.001, "p": 0.009, "d": 0.001, "f": 0.001}, "isotropic_a_MHz": {"HSE06": 1.67, "DD-PBE0": 3.71, "r²SCAN": 5.72, "PBEsol": -15.3}, "axial_b_MHz": {"HSE06": 22.5, "DD-PBE0": 22.5, "r²SCAN": 24.7, "PBEsol": 23.0}, "principal_values_in_HSE06_MHz": [46.7, -21.2, -20.5], "axis_of_b_in_HSE06": "0.04 0.62 0.78"}, {"nucleus": "²⁹Si", "count": 1, "role": "the defect's own", "place_Å": "0.00 -1.84 -0.42", "from_the_nearest_atom_with_the_most_spin_Å": 2.76, "neighbours": "5 O at 1.72 to 1.79 Å and 1 Si at 2.51 Å", "spin_on_each_atom": {"HSE06": -0.002, "DD-PBE0": -0.002, "r²SCAN": -0.002, "PBEsol": -0.002}, "isotropic_a_MHz": {"HSE06": 0.36, "DD-PBE0": 0.29, "r²SCAN": 0.48, "PBEsol": 0.86}, "axial_b_MHz": {"HSE06": -0.42, "DD-PBE0": -0.43, "r²SCAN": -0.38, "PBEsol": -0.27}, "principal_values_in_HSE06_MHz": [0.93, 0.63, -0.47], "axis_of_b_in_HSE06": "0.10 0.84 -0.53"}, {"nucleus": "¹⁷O", "count": 1, "role": "the one with the most spin in HSE06", "place_Å": "0.12 0.56 -1.79", "neighbours": "1 Si at 1.67 Å and 1 La at 2.56 Å", "spin_on_each_atom": {"HSE06": 0.692, "DD-PBE0": 0.708, "r²SCAN": 0.611, "PBEsol": 0.509}, "spin_in_its_sphere_in_HSE06": {"s": 0.014, "p": 0.564}, "isotropic_a_MHz": {"HSE06": -72.2, "DD-PBE0": -73.7, "r²SCAN": -100, "PBEsol": -43.5}, "core's_part_of_a_in_HSE06_MHz": 88.7, "axial_b_MHz": {"HSE06": -106, "DD-PBE0": -108, "r²SCAN": -94.2, "PBEsol": -75.8}, "principal_values_in_HSE06_MHz": [-283, 33.9, 32.8], "axis_of_b_in_HSE06": "-0.59 0.52 0.62", "quadrupole_coupling_eQVzz/h_MHz": {"HSE06": -12.1, "DD-PBE0": -12.4, "r²SCAN": -10.4, "PBEsol": -8.14}, "η_in_HSE06": 0.58}, {"nucleus": "¹⁷O", "count": 1, "place_Å": "1.23 -1.18 -3.09", "from_the_nearest_atom_with_the_most_spin_Å": 2.44, "neighbours": "1 Si at 1.62 Å and 1 Hf at 2.06 Å", "spin_on_each_atom": {"HSE06": 0.233, "DD-PBE0": 0.223, "r²SCAN": 0.26, "PBEsol": 0.271}, "spin_in_its_sphere_in_HSE06": {"s": 0.008, "p": 0.201}, "isotropic_a_MHz": {"HSE06": -49.6, "DD-PBE0": -49.5, "r²SCAN": -60.3, "PBEsol": -38.4}, "core's_part_of_a_in_HSE06_MHz": 32.2, "axial_b_MHz": {"HSE06": -38.7, "DD-PBE0": -37.2, "r²SCAN": -42.4, "PBEsol": -42.2}, "principal_values_in_HSE06_MHz": [-127, -11.5, -10.4], "axis_of_b_in_HSE06": "-0.37 0.74 0.56", "quadrupole_coupling_eQVzz/h_MHz": {"HSE06": 4.69, "DD-PBE0": 4.59, "r²SCAN": 4.77, "PBEsol": 4.71}, "η_in_HSE06": 0.19}, {"nucleus": "²⁹Si", "count": 1, "place_Å": "0.02 1.95 -2.70", "from_the_nearest_atom_with_the_most_spin_Å": 1.67, "neighbours": "4 O at 1.60 to 1.67 Å", "spin_on_each_atom": {"HSE06": -0.004, "DD-PBE0": -0.004, "r²SCAN": -0.006, "PBEsol": -0.003}, "spin_in_its_sphere_in_HSE06": {"s": -0.003, "p": -0.007, "d": 0.003}, "isotropic_a_MHz": {"HSE06": 26.0, "DD-PBE0": 26.5, "r²SCAN": 25.1, "PBEsol": 19.8}, "axial_b_MHz": {"HSE06": -1.18, "DD-PBE0": -1.19, "r²SCAN": -0.94, "PBEsol": -0.9}, "principal_values_in_HSE06_MHz": [27.4, 26.9, 23.6], "axis_of_b_in_HSE06": "0.10 0.77 -0.64"}, {"nucleus": "¹⁷O", "count": 1, "place_Å": "-0.02 3.15 -1.64", "from_the_nearest_atom_with_the_most_spin_Å": 2.6, "neighbours": "1 Si at 1.60 Å, 1 Hf at 2.15 Å and 1 La at 2.45 Å", "spin_on_each_atom": {"HSE06": 0.028, "DD-PBE0": 0.027, "r²SCAN": 0.036, "PBEsol": 0.042}, "spin_in_its_sphere_in_HSE06": {"p": 0.026}, "isotropic_a_MHz": {"HSE06": -1.35, "DD-PBE0": -1.42, "r²SCAN": -3.1, "PBEsol": -0.41}, "core's_part_of_a_in_HSE06_MHz": 4.27, "axial_b_MHz": {"HSE06": -5.48, "DD-PBE0": -5.35, "r²SCAN": -6.62, "PBEsol": -7.12}, "principal_values_in_HSE06_MHz": [-12.3, 4.2, 4.06], "axis_of_b_in_HSE06": "0.31 0.93 -0.20", "quadrupole_coupling_eQVzz/h_MHz": {"HSE06": -3.97, "DD-PBE0": -3.99, "r²SCAN": -3.69, "PBEsol": -3.43}, "η_in_HSE06": 0.25}, {"nucleus": "²⁹Si", "count": 1, "place_Å": "-0.05 -1.31 -4.07", "from_the_nearest_atom_with_the_most_spin_Å": 2.95, "neighbours": "4 O at 1.58 to 1.65 Å", "spin_on_each_atom": {"HSE06": -0.003, "DD-PBE0": -0.003, "r²SCAN": -0.003, "PBEsol": -0.002}, "spin_in_its_sphere_in_HSE06": {"s": -0.001, "p": -0.002}, "isotropic_a_MHz": {"HSE06": 9.88, "DD-PBE0": 9.54, "r²SCAN": 11.6, "PBEsol": 10.5}, "axial_b_MHz": {"HSE06": -0.46, "DD-PBE0": -0.45, "r²SCAN": -0.42, "PBEsol": -0.45}, "principal_values_in_HSE06_MHz": [10.7, 9.97, 8.97], "axis_of_b_in_HSE06": "0.48 0.37 0.79"}, {"nucleus": "¹⁷⁷Hf", "count": 1, "place_Å": "3.23 -1.35 -2.61", "from_the_nearest_atom_with_the_most_spin_Å": 3.74, "neighbours": "8 O at 2.06 to 2.51 Å", "spin_on_each_atom": {"HSE06": -0.001, "DD-PBE0": -0.001, "r²SCAN": -0.002, "PBEsol": -0.001}, "spin_in_its_sphere_in_HSE06": {"d": -0.002}, "isotropic_a_MHz": {"HSE06": -4.73, "DD-PBE0": -4.54, "r²SCAN": -5.84, "PBEsol": -5.23}, "axial_b_MHz": {"HSE06": 0.44, "DD-PBE0": 0.42, "r²SCAN": 0.52, "PBEsol": 0.67}, "principal_values_in_HSE06_MHz": [-5.26, -5.07, -3.85], "axis_of_b_in_HSE06": "0.64 0.53 0.56"}], "agreement_between_methods": {"about": "Each is against HSE06. The overlap is 1 − Σ|s − s′|/Σ(|s| + |s′|) over all atoms, and is 1 where their spins are the same. The counts and the mean are over the shells above that have a principal value of 5 MHz or more in HSE06, and the mean is of the changes' sizes, in the principal value whose axis lies nearest to that of HSE06's largest. DD-PBE0 has nearly HSE06's share of exact exchange in this host, so their agreement is little test.", "DD-PBE0": {"overlap_of_the_atoms'_spins": 0.98, "shells_with_the_same_sign_of_a": "7 of 7", "same_strongest_shell": true, "mean_change_in_the_largest_principal_value_percent": 3}, "r²SCAN": {"overlap_of_the_atoms'_spins": 0.92, "shells_with_the_same_sign_of_a": "7 of 7", "same_strongest_shell": true, "mean_change_in_the_largest_principal_value_percent": 16}, "PBEsol": {"overlap_of_the_atoms'_spins": 0.82, "shells_with_the_same_sign_of_a": "6 of 7", "same_strongest_shell": true, "mean_change_in_the_largest_principal_value_percent": 19}}, "host_crystal": {"space_group": "I4_1/amd", "primitive_cell_Å": ["3.2906 3.2906 2.9854", "-3.2906 -3.2906 2.9854", "3.2906 -3.2906 -2.9854"], "supercell_matrix": [[3, 1, 1], [-1, 0, 2], [-2, -3, -2]], "nearest_image_Å": 13.7}, "run_times": ["a rough start in PBEsol or PBEsol+U, an HSE06 relaxation, and the couplings in HSE06 and then in the three other methods, in VASP (180 atoms): 19,946 s on 16 vCPUs (Intel Xeon)."]}